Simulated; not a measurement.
{"formula": "K3OI", "space_group": "Pm-3m", "property": "doping limits", "method": {"name": "r²SCAN+rVV10 supercells of the charged native defects, at one k-point, corrected for their size, and set against HSE06's band edges", "program": "VASP 6.6.1, with our DFT code for the band edges and the permittivity, and pydefect 0.10.1 for the correction", "known_error": "Where two crystals' limits differed by 0.75 eV or more, the one with the lower value had reached the higher measured carrier density in 26 of 26 p-type pairs, mostly against three oxides, and 36 of 47 n-type ones, and in wide gaps the limits can be too hopeful by 0.7 eV or more."}, "notes": ["The limits are from vacancies of K, O and I; interstitial K, O and I; the antisites O on K, I on O, I on K, K on O, K on I and O on I. Net charges are in brackets, with any spin. With its electrons paired, each is taken at its usual charges, or, if it has none, at growing charges of both signs, up to one that is too great for it, and beyond 4 only as far as its ions' full charges lead. Unpaired electrons are tried where one of those states has a level for them. A listed state needn't be the defect's stable one anywhere in the gap, and at a high charge may include carriers that the host traps beside it. The supercell has 50 atoms, and its images lie 11.7 Å apart. There, at one mean-value k-point, away from Γ, VASP relaxed 50 defect structures with PBEsol, and then, with r²SCAN+rVV10, each defect's best at each charge that it held. A relaxation stops, often at its first step in the second functional, once it is predicted to gain under 4 meV more in the first or 8 meV in the second, and that gain is counted. One that runs out of steps may have up to 50 meV left. The size correction (after Kumagai and Oba) uses a static permittivity of 7.8.", "A limit is the Fermi level at which the first of these native defects costs nothing, and says nothing of whether a dopant dissolves or is shallow. The growth may be as rich in I as the element is at 0 K, and isn't limited by the hot gas.", "The remaining notes are on the crystal's structure and ground state.", "The gap in r²SCAN+rVV10 is typically 20 to 30% too narrow, by our tests."], "caution": "Some of these results are doubtful; see the notes after them.", "values": {"host_band_gap_eV": 2.37, "p_type_limit_above_valence_band_eV": -0.38, "n_type_limit_below_conduction_band_eV": -0.38, "growth_for_these_limits": "the best for each doping", "are_only_lower_bounds": true}, "structure": {"cell": {"a": 5.25}, "sites": [["K", "3c", 0, 0.5, 0.5], ["O", "1b", 0.5, 0.5, 0.5], ["I", "1a", 0, 0, 0]], "relaxed_in": "r²SCAN+rVV10", "starting_structure": "a measured one from the Crystallography Open Database"}, "ground_state": {"method": "r²SCAN+rVV10", "program": "our DFT code", "energy_above_hull_meV_per_atom": 0, "magnetic_order": "none"}, "notes_on_the_results": {"notes": ["Aligned by the mean electrostatic potential, HSE06's valence-band top lies 0.67 eV below r²SCAN+rVV10's, and its conduction-band bottom 0.18 eV above r²SCAN+rVV10's, whose gap is 1.51 eV with the supercell's settings. These values leave out spin–orbit coupling, which hardly changes the ground state's gap. The chemical potentials are bounded by the crystal's competing phases, calculated in our DFT code with r²SCAN+rVV10 at 0 K, and by O₂ at 1000 K and 1 bar, with free energies from CODATA and the NIST-JANAF tables. Any lower form of its own formula is ignored.", "p-type limit: −0.38 eV, counted from the valence-band top into the gap, and so inside the band. Only with the Fermi level there would the O vacancy (2+) cost nothing. This is in the growth that favours p-type doping most, with chemical potentials, counted from the elements at 0 K, of −1.08 eV for K, −1.55 eV for O and −2.40 eV for I, in equilibrium with solid K₁₀O₃I₄ from Alexandria and solid K₅IO₆ (structure by analogy). The limit depends on how stable solid K₁₀O₃I₄ and solid K₅IO₆ really are, for which only a predicted structure was used.", "In that growth, with the Fermi level at the valence-band top, the formation energies, in the order in which the donors would pin it, are 0.76 eV for the O vacancy (2+), 0.54 eV for the I vacancy (+), 1.21 eV for K on I (2+), 0.88 eV for interstitial K (+), 1.35 eV for the O vacancy (+, spin 1/2), 4.53 eV for K on O (3+), 1.95 eV for I on O (+), 2.00 eV for K on I (+, spin 1/2), 5.21 eV for K on O (2+, spin 1/2) and 6.65 eV for K on O (+). For a lower form of K on O (+) and a lower form of K on O (2+, spin 1/2) there is only a rough estimate from PBEsol, by which each would pin the Fermi level later. Around the O vacancy (2+), its 6 nearest K (at first 2.62 Å away) move about 0.2 Å outwards.", "n-type limit: −0.38 eV, counted from the conduction-band bottom into the gap, and so inside the band. Only with the Fermi level there would the I vacancy (−) and the K vacancy (−) cost nothing. This is in the growth that favours n-type doping most, with chemical potentials, counted from the elements at 0 K, of −0.13 eV for K, −3.46 eV for O and −3.36 eV for I, in equilibrium with solid K₁₀O₃I₄ from Alexandria. The limit depends on how stable solid K₁₀O₃I₄ really is, for which only a predicted structure was used.", "In that growth, with the Fermi level at the conduction-band bottom, the formation energies, in the order in which the acceptors would pin it, are 0.38 eV for the I vacancy (−), 0.38 eV for the K vacancy (−), 0.60 eV for O on I (−), 1.82 eV for interstitial O (2−), 2.89 eV for O on K (3−), 2.13 eV for I on K (2−), 2.77 eV for O on K (2−, spin 1/2), 2.09 eV for interstitial O (−, spin 1/2), 2.41 eV for I on K (−, spin 1/2), 2.68 eV for O on K (−) and 2.94 eV for interstitial I (−). Where a defect costs more at a greater charge, by these energies it never takes that charge with the Fermi level in the gap. Around the I vacancy (−), its 12 nearest K (at first 3.71 Å away) move about 0.05 Å inwards.", "Interstitial I (+), O on K (+), I on K (2+), I on K (+), K on I (4+) and K on I (3+) are left out, since each doesn't hold that charge here, and takes electrons from the valence band or from distant atoms. I on K (4−), I on K (3−), K on O (−), K on I (2−) and K on I (−) are left out, since each doesn't hold that charge here, and gives electrons to the conduction band or to distant atoms. Whether a defect holds a charge was tested only in PBEsol or r²SCAN, so a state that is left out might be held with the Fermi level between r²SCAN's band edge and HSE06's. Both limits lie beyond r²SCAN's own band edges, so such a state could pin the Fermi level sooner.", "A self-trapped hole in the perfect crystal, which isn't counted here, costs nothing with the Fermi level 0.29 eV above the valence-band top, so by this method it pins the Fermi level there first.", "The remaining notes are on the crystal's structure and ground state.", "Learned potentials relaxed some other structures of this formula and put them higher, and DFT didn't calculate them, so one may still be lower."]}, "run_times": {"this_property": ["Our DFT code, r²SCAN single point, 2 runs (5 atoms): 5 s (54 k-points) and 5 s (256 k-points) on 4 vCPUs (AMD EPYC).", "Our DFT code, r²SCAN single point with band energies, 2 runs (5 atoms, 54 k-points): 5 s (bands at 2 k-points) and 7 s (bands at 36 k-points) on 4 vCPUs (AMD EPYC).", "Our DFT code, HSE06 single point (5 atoms, 54 k-points): 9 s on 16 vCPUs (AMD EPYC).", "Our DFT code, r²SCAN single point with band energies (5 atoms, 128 k-points, bands at 4 k-points): 6 s on 4 vCPUs (AMD EPYC).", "Our DFT code, r²SCAN DFPT Γ-point phonons, permittivity and Born charges with their ground state (5 atoms, 5×5×5 k-mesh, further k-points of its own for the field's response): 32 s on 4 vCPUs (AMD EPYC).", "pydefect, finite-size charge corrections, 71 runs: 1 to 4 s each on 4 vCPUs, summing to 2.8 min.", "Its runs, timed or not, include those on the perfect crystal, and any on an element, but not those behind its hull of competing phases."]}}